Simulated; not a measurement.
{"formula": "Ca2AuIn7", "space_group": "P-4m2", "property": "relaxed structure and formation energy", "method": {"name": "r²SCAN", "program": "dft", "known_error": "On alloys and other crystals with few anions or none in our tests, it missed measured formation enthalpies by 0.05 eV per atom and volumes by 1.5% on average. Its competing phases and elements may have used any of our builds. Put on one zero, their energies agreed within 0.13 meV per atom in nine of ten, but about one magnetic run in fifty ended in another state."}, "notes": ["The values with spin–orbit coupling rest on a further run, with no atom moved. All the others leave it out.", "The hull is built from a list of measured and predicted phases of these elements, in the same method. Most of those were relaxed by a learned potential and then loosely by DFT, which in a few left the potential's cell as it was.", "In our tests the cohesive energies of 22 transition metals missed by 0.4 eV per atom on average, and a compound carries its elements' errors in proportion.", "The states at the Fermi level are averaged over about 0.1 eV.", "A label such as In1 counts that element's sites, in the structure's order.", "The formation energy is relative to fcc Ca, fcc Au and tetragonal In."], "structure": {"cell": {"a": 4.633, "c": 12.443}, "sites": [["Ca", "2g", 0, 0.5, 0.2192], ["Au", "1a", 0, 0, 0], ["In", "1b", 0.5, 0.5, 0], ["In", "1c", 0.5, 0.5, 0.5], ["In", "1d", 0, 0, 0.5], ["In", "2g", 0, 0.5, 0.6456], ["In", "2g", 0, 0.5, 0.8671]], "relaxed_in": "r²SCAN", "before_relaxation": {"source": "a guess, made by putting other elements into a known structure and scaling its cell", "space_group": "P-4m2", "cell": {"a": 4.782, "c": 11.519}, "sites": [["Ca", "2g", 0, 0.5, 0.2401], ["Au", "1a", 0, 0, 0], ["In", "1b", 0.5, 0.5, 0], ["In", "1c", 0.5, 0.5, 0.5], ["In", "1d", 0, 0, 0.5], ["In", "2g", 0, 0.5, 0.6393], ["In", "2g", 0, 0.5, 0.8779]]}}, "values": {"formation_energy_eV_per_atom": -0.357, "energy_above_hull_meV_per_atom": 93, "cohesive_energy_eV_per_atom": 2.79, "band_gap_eV": 0.0, "states_at_fermi_level_per_eV_per_atom": 0.2, "unenhanced_sommerfeld_coefficient_mJ_per_K2_per_mol_of_atoms": 0.48, "density_g_per_cm3": 6.72, "volume_Å3_per_atom": 26.71, "magnetic_order": "none", "formation_energy_with_spin_orbit_eV_per_atom": -0.362, "band_gap_with_spin_orbit_eV": 0.0, "states_at_fermi_level_with_spin_orbit_per_eV_per_atom": 0.2, "dimensions_of_bonding": 3, "is_polar": false, "nearest_neighbours_Å": {"In–In": 2.76, "Au–In": 2.85, "Ca–In": 3.45}, "neighbours": {"Ca": "10 In (4 at 3.45, 2 at 3.58 and 4 at 3.68 Å) and 2 Au at 3.58 Å", "Au": "8 In (4 at 2.85 and 4 at 3.28 Å) and 4 Ca at 3.58 Å [distorted cuboctahedron]", "In1": "4 In at 2.85 Å, 4 Au at 3.28 Å and 4 Ca at 3.58 Å [distorted cuboctahedron]", "In2 and In3": "8 In at 2.94 to 3.28 Å", "In4": "5 In (1 at 2.76 and 4 at 2.94 Å) and 4 Ca at 3.68 Å", "In5": "3 In (1 at 2.76 and 2 at 2.85 Å), 2 Au at 2.85 Å and 4 Ca at 3.45 Å"}, "lowest_mixture_of_other_formulas": [{"formula": "CaIn2", "space_group": "P6_3/mmc", "share_of_atoms": 0.6, "formation_energy_eV_per_atom": -0.594, "structure_is_from": "the Materials Project"}, {"formula": "AuIn2", "space_group": "Fm-3m", "share_of_atoms": 0.3, "formation_energy_eV_per_atom": -0.312, "structure_is_from": "the Materials Project"}, {"formula": "In", "share_of_atoms": 0.1}], "energy_above_that_mixture_meV_per_atom": 93}, "notes_on_the_results": {"notes": ["DFT reaches this structure both by itself and after a learned potential has taken the relaxation's first steps. No distortion of lower symmetry was looked for, except any that an order of spins or orbitals brings, so the crystal may be unstable against one.", "Another structure of this formula, one built by analogy with a form of Ca₂AuGa₇, in space group P4mm, lies 45 meV per atom below the crystal. That structure has a formation energy of −0.401 eV per atom and 26.5 Å³ per atom, and is listed with 10 atoms in its primitive cell. On its own mesh of k-points, that structure's gap is zero in r²SCAN.", "No moments survive from a start with parallel spins."]}, "run_times": {"relaxation_and_ground_state": ["The learned potential PET-MAD, first guess at the structure, which DFT may not use (10 atoms): 16 s on 4 vCPUs (AMD EPYC).", "r²SCAN single point, 5 runs (10 atoms): from 13 s (128 k-points, light settings) to 27 s (324 k-points) on 4 vCPUs (AMD EPYC), summing to 1.7 min.", "r²SCAN relaxation, 3 runs (10 atoms): from 14 s (64 k-points, 2 steps) to 36 s (128 k-points, 5 steps) on 4 vCPUs (AMD EPYC), summing to 77 s.", "r²SCAN single point with band energies (10 atoms, 196 k-points, bands at 103 k-points): 14 s on 16 vCPUs (AMD EPYC).", "r²SCAN single point with density of states (10 atoms, 147 k-points, 1,176-point k-mesh for the density of states): 11 s on 16 vCPUs (AMD EPYC).", "r²SCAN+SOC single point with density of states (10 atoms, 147 k-points, 1,176-point k-mesh for the density of states): 60 s on 16 vCPUs (Intel Xeon).", "Together these used 36 vCPU-minutes."]}}